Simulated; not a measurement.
{"formula": "MnPdRhO6", "space_group": "P-31c", "property": "electric field gradients and quadrupole couplings", "method": {"name": "r²SCAN", "program": "dft", "known_error": "In our tests on 74 crystals, none a known magnet or with a U, 83 quadrupole couplings lay typically 10% from the measured ones, but small ones can be far off, and in four salts with nearly degenerate d orbitals Fe's Mössbauer splittings were mostly 1.6 to 3 times too large."}, "notes": ["The gradients are for atoms at rest. Vzz is the tensor's principal value of largest size. A coupling is the size of eQVzz/h, for the isotope's tabulated quadrupole moment Q (Stone, IAEA, INDC(NDS)-0833, 2021).", "The gradients are those of the magnetic state, whose order, uneven filling of the orbitals or slight distortion can give a site a gradient or an asymmetry that the structure's symmetry forbids. Where it makes a site's atoms differ, the largest is given. An NQR line leaves out the hyperfine field of that order, which would split it.", "The remaining notes are on the crystal's structure and ground state.", "Without a U, r²SCAN can turn an insulating oxide or halide with moments into a metal.", "r²SCAN can give a metal moments that are too large, or that the real one lacks, and can choose the wrong order."], "caution": "Some of these results are doubtful; see the notes after them.", "structure": {"cell": {"a": 4.958, "c": 8.323}, "sites": [["Mn", "2b", 0, 0, 0], ["Pd", "2c", "1/3", "2/3", 0.25], ["Rh", "2d", "2/3", "1/3", 0.25], ["O", "12i", 0.0032, 0.334, 0.6198]], "relaxed_in": "r²SCAN", "starting_structure": "a calculated one from the Alexandria database"}, "values": {"sites": {"Mn": {"Vzz_1e21_V_per_m2": 0.3, "asymmetry": 0.0, "Vzz_axis": "along c", "isotope": "55Mn", "quadrupole_coupling_size_MHz": 2.36, "highest_NQR_line_MHz": 0.709}, "Pd": {"Vzz_1e21_V_per_m2": null}, "Rh": {"Vzz_1e21_V_per_m2": 11.9, "asymmetry": 0.0}, "O": {"Vzz_1e21_V_per_m2": -12.1, "asymmetry": 0.45, "isotope": "17O", "quadrupole_coupling_size_MHz": 7.5, "highest_NQR_line_MHz": 2.17}}}, "ground_state": {"method": "r²SCAN", "program": "dft", "energy_above_hull_meV_per_atom": 158, "magnetic_order": "ferrimagnetic"}, "notes_on_the_results": {"notes": ["In 10²¹ V/m², Vzz comes out as +0.17 (asymmetry 0.00) at Pd. That isn't given as a value, since it's what is left of large parts that cancel, on which our codes have disagreed.", "By Löwdin's projections, Mn's d orbitals hold 5.01 electrons, and dxy + dx²−y² − (dxz + dyz)/2 − dz² is −0.07, with z along the axis of Vzz. These counts move charge from anions to cations, so they compare only between sites with like neighbours, and to about 0.03 electron. A positive imbalance makes Vzz more positive, but uneven p orbitals, which aren't counted, often outweigh it.", "At Rh and O, a coarser mesh of k-points may change the gradient by up to a quarter, or by 0.04 × 10²¹ V/m² where it is small.", "The remaining notes are on the crystal's structure and ground state.", "The Mn ions lie on a symmetry axis and, by a rough count from the net moment, may have their d level partly filled. Uniform strains that split it led to no clearly lower state, but no run started from a Jahn–Teller distortion that alternates from ion to ion. So r²SCAN could have missed a gap that needs such a distortion, or an order of the orbitals or charges.", "The ground state leaves out spin–orbit coupling, which is strong on Rh, and can change or remove the moments, and with them the order and any gap."]}, "run_times": {"this_property": ["r²SCAN single point with electric field gradients, 2 runs (18 atoms, spin-polarised): 29 s (1,296 k-points) and 44 s (600 k-points) on 16 vCPUs.", "r²SCAN single point (18 atoms, 600 k-points, spin-polarised): 63 s on 16 vCPUs (Intel Xeon).", "Together these used 36 vCPU-minutes."]}}